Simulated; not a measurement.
{"formula": "RbLiHgS2", "space_group": "I-4m2", "property": "refractive index and optical absorption", "method": {"name": "r²SCAN+rVV10 by independent particles, moved to HSE06's gap, without excitons, local fields, phonons or spin–orbit coupling", "program": "dft", "known_error": "In our tests on 54 crystals with direct gaps over 1.2 eV, it missed the refractive index measured below the gap by 3% on average, while Abbe numbers were about a quarter too high, and absorption near the edge was often only half the measured."}, "notes": ["If p, d or f levels of Hg form a band edge, spin–orbit coupling mixes them, which can shrink the spread between polarisations.", "The onsets share the error of HSE06's gap. In our tests on 150 semiconductors to which it gave 1 to 4 eV, HSE06 missed the measured gap by 0.3 eV on average, and was up to about 1 eV too narrow in ionic ones.", "The remaining notes are on the crystal's structure and ground state.", "The gap in r²SCAN+rVV10 is typically 20 to 30% too narrow, by our tests."], "caution": "Some of these results are doubtful; see the notes after them.", "values": {"refractive_index_at_long_wavelengths": 2.27, "electronic_permittivity": 5.14, "refractive_index_at_589_nm": 2.54, "refractive_index_at_589_nm_by_polarisation": {"across c": 2.51, "along c": 2.58}, "birefringence_at_long_wavelengths": 0.034, "birefringence_at_589_nm": 0.071, "abbe_number": null, "onset_of_direct_absorption_at_1_per_μm_eV": 2.16, "onset_above_band_gap_eV": 0.09, "onset_of_direct_absorption_at_10_per_μm_eV": 3.02, "direct_absorption_at_589_nm_per_μm": 0.5, "efficiency_of_an_ideal_solar_cell_0.5_μm_thick_by_direct_absorption_percent": 18.8}, "structure": {"cell": {"a": 4.17, "c": 13.675}, "sites": [["Rb", "2a", 0, 0, 0], ["Li", "2c", 0, 0.5, 0.25], ["Hg", "2d", 0, 0.5, 0.75], ["S", "4e", 0, 0, 0.359]], "relaxed_in": "r²SCAN+rVV10", "starting_structure": "a calculated one, made by putting other elements into a structure from the Materials Project or the Crystallography Open Database and relaxing it with the learned potential PET-OMat"}, "ground_state": {"method": "r²SCAN+rVV10", "program": "dft", "energy_above_hull_meV_per_atom": 0, "magnetic_order": "none"}, "notes_on_the_results": {"notes": ["Every transition is moved up by 0.58 eV, which makes the least direct gap 2.08 eV, as in HSE06. That is also its band gap.", "The transition across r²SCAN+rVV10's least direct gap, at Γ, is allowed: its Kane energy 2|p|²/m is 1.92 eV, as a mean over polarisations (0.00 across c and 5.8 along c).", "Some polarisation reaches 1 per μm at 2.09 eV, and at 2.26 eV all of them do, a spread of 0.17 eV. By axis, it is first reached at 2.26 eV across c and 2.09 eV along c.", "Up to 9 eV, the mean ε₂, smoothed by 0.1 eV, has peaks of 4.1 at 3.7 eV, 8.4 at 6.7 eV and 8.1 at 7.2 eV.", "Light of 589 nm lies above the direct gap, so the index there is the real part of a complex one, which we haven't tested and which can change fast with the wavelength. The mean index rises by 0.1562 from 656 to 486 nm, for an Abbe number of 9.9, which doesn't count, since the crystal absorbs at or near those wavelengths.", "Sunlight (AM1.5G) offers 12.9 mA/cm² above the band gap of 2.08 eV, of which a film 500 nm thick on a mirror, with no reflection at its front, absorbs 11.5. With only the radiative loss of a perfect absorber with that gap, a film's efficiency would be 18.8%."]}, "run_times": {"this_property": ["HSE06 single point with band energies (5 atoms, 147 k-points, bands at 1 k-point): 7 s on 16 vCPUs (AMD EPYC).", "r²SCAN+rVV10 single point with independent-particle optics (5 atoms, 147 k-points, 45 bands, k·p interpolation between the k-points): 23 s on 4 vCPUs (Intel Xeon).", "r²SCAN+rVV10 single point with independent-particle optics (5 atoms, 147 k-points, 1 k-point for the optics, 9 empty bands): 22 s on 4 vCPUs (Intel Xeon).", "Together these used 4.9 vCPU-minutes."]}}